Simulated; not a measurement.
{"formula": "CrCo2Rh", "space_group": "I-4m2", "property": "optical response and colour of a metal", "method": {"name": "r²SCAN", "program": "dft", "known_error": "In our tests on 21 metals, its reflectance near 633 nm missed the measured one by 4 percentage points in the median, but by 19 to 28 in copper, TiN and AuAl₂, and in an earlier test by 38 in VN."}, "notes": ["The spectrum is that of independent particles, without local fields or spin–orbit coupling. The free electrons' damping isn't calculated, but taken as 0.1 eV. The transitions between bands are smeared by 0.1 eV, and their lifetimes, which would smooth peaks and dips, are left out.", "A reflectance is a flat surface's at normal incidence, and the colour is that of its mirror reflection in daylight. They and ε are means over polarisations. The film is free-standing and has that mean ε, and the sunlight is AM1.5G. The sphere is far smaller than the wavelength, and a value for a range is a mean over photon energy. The dip is the lowest clear local minimum from 390 to 750 nm, and its place is only rough.", "These are the figures of the magnetic order that is given, and can change much with that order. The plasma energy and colour can be far off if the moments are false.", "The lowest plasmon is taken as the first energy at which ε₁ rises through zero with an ε₂ under 2, or under 5 if that zero is sharp. The strongest peak of energy loss can lie far higher. Over 8 eV ε₁ often grazes zero, so the plasmon can be many eV wide, and another zero could have counted. Its energy hasn't been tested against measurement.", "The remaining notes are on the crystal's structure and ground state.", "r²SCAN puts the magnetic metals Cr, Fe and Co too low in energy beside many of their compounds, so one that has been made can seem unstable, most of all where that element is among its competing phases.", "r²SCAN can give a metal moments that are too large, or that the real one lacks, and can choose the wrong order."], "structure": {"cell": {"a": 3.694, "c": 7.178}, "sites": [["Cr", "2a", 0, 0, 0], ["Co", "2b", 0, 0, 0.5], ["Co", "2c", 0, 0.5, 0.25], ["Rh", "2d", 0, 0.5, 0.75]], "relaxed_in": "r²SCAN", "starting_structure": "a calculated one from the Alexandria database"}, "values": {"unscreened_plasma_energy_of_free_electrons_eV": 5.0, "least_unscreened_plasma_energy_over_polarisations_eV": 4.61, "polarisation_of_plasmon_and_onset": "along c", "lowest_plasmon_eV": 10.78, "interband_onset_eV": null, "reflectance_percent": {"450 nm": 59, "550 nm": 66, "633 nm": 63, "650 nm": 63}, "permittivity_at_633_nm": {"ε1": -0.83, "ε2": 35}, "dip_in_reflectance": {"wavelength_nm": 460, "reflectance_percent": 59}, "interband_ε2": {"0.5 eV": 61, "0.75 eV": 48, "1 eV": 44, "1.25 eV": 44, "1.5 eV": 42, "2 eV": 35, "3 eV": 24, "5 eV": 6.7}, "plasmonic_quality_−ε1/ε2_at_633_nm": 0.02, "colour_CIELAB": {"L*": 84, "a*": -3, "b*": 3, "C*": 4}, "sunlight_absorbed_by_an_opaque_piece_percent": 34, "daylight_through_a_10_nm_film_percent": 12, "width_of_hyperbolic_range_eV": 0.0, "absorption_of_a_small_sphere_in_water_um2_per_um3": {"400 to 700 nm": 9.5, "700 to 1350 nm": 3.4}, "mean_interband_ε2_from_800_to_2500_nm": 46}, "ground_state": {"method": "r²SCAN", "program": "dft", "energy_above_hull_meV_per_atom": 124, "magnetic_order": "ferrimagnetic"}, "notes_on_the_results": {"notes": ["The free electrons' plasma energy is 5.00 eV (4.6 across c and 5.7 along c). The plasmon is given for light polarised along c, where the crystal conducts best. That polarisation's ε₁ first rises through zero at 2.75 eV, but with an ε₂ of 23 that is too damped to count as a plasmon. The lowest zero that is sharp, or has little loss, is the plasmon at 10.78 eV.", "For light polarised along c, the ε₂ of the transitions between bands is already over 1 at 0.3 eV, the lowest energy that is looked at, so no onset is given. A clear window, in which it stays under 1 just above the plasmon, is looked for only where the plasmon lies under 5 eV.", "At 633 nm, by axis, ε is 1.8 + 38i across c and −6.2 + 30i along c.", "The absorption of a small sphere of it in water has no strong, clear peak between 0.5 and 5 eV, but rises to 70 μm² per μm³ by 5 eV. The sphere's plasmon needs ε₁ near −3.5 and a small ε₂.", "From 1.01 eV to 1.48 eV, ε₁ is negative for one polarisation and positive for another, and that is the widest of several such stretches. But to count as hyperbolic it has to be larger in size than ε₂ in both, and no such range is 0.05 eV wide. Within that stretch it comes nearest at 1.37 eV, where ε is 3.0 + 44i across c and −3.1 + 47i along c."]}, "run_times": {"this_property": ["r²SCAN single point with independent-particle optics (4 atoms, 4,500 k-points, 2,250-point k-mesh for the optics, 71 bands, k·p interpolation between the k-points, spin-polarised): 3.1 min on 4 vCPUs (AMD EPYC)."]}}